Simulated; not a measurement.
{"formula": "VP2Se6", "space_group": "R3", "property": "magnetic moments under pressure", "method": {"name": "r²SCAN+rVV10, from cells of slightly less and more volume with the shape and atoms relaxed, at 0 K", "program": "dft", "known_error": "In our tests of r²SCAN on three strongly magnetic metals, the net moment's fall with pressure was within 12% of the measured one in two of them, but three times too small in YFe₂, and in 29 crystals whose d ln m/d ln V was 1 or more, another meta-GGA found no magnetic order in half, and typically differed by a factor of two in the rest."}, "notes": ["Its molecules, chains or layers are only weakly bound to one another, so the modulus, and any slope per GPa, is rough.", "The remaining notes are on the crystal's structure and ground state.", "r²SCAN+rVV10 can give a metal moments that are too large, or that the real one lacks, and can choose the wrong order."], "caution": "Some of these results are doubtful; see the notes after them.", "values": {"hydrostatic_bulk_modulus_GPa": 19.3}, "structure": {"cell": {"a": 6.236, "c": 19.621}, "sites": [["V", "3a", 0, 0, 0], ["P", "3a", 0, 0, 0.2773], ["P", "3a", 0, 0, 0.3884], ["Se", "9b", 0.021, 0.3608, 0.7502], ["Se", "9b", 0.0222, 0.6608, 0.583]], "relaxed_in": "r²SCAN+rVV10", "starting_structure": "a calculated one from the Alexandria database"}, "ground_state": {"method": "r²SCAN+rVV10", "program": "dft", "energy_above_hull_meV_per_atom": 14, "magnetic_order": "antiferromagnetic", "kind_of_order_is_decided_in_this_method": false}, "notes_on_the_results": {"notes": ["With 2% less and more volume (steps of 0.02 in ln V), and the shape and atoms relaxed, in the same magnetic order, the pressure changes by +0.42 and −0.36 GPa, which is a bulk modulus of 19.3 GPa. Each 1% of volume changes a by 0.17% and c by 0.66%.", "The integral of the spin density's size, which is 0.26 μB per atom, changes by +0.05% when squeezed and by −0.05% when stretched, so d ln m/d ln V is −0.03.", "Its elastic constants didn't settle whether the structure is mechanically stable, and these results are for it with its symmetry kept.", "The remaining notes are on the crystal's structure and ground state.", "The magnetic order is undecided, since the orders that were compared may have ended in different structures or states.", "Against the structure on which the magnetic orders were first compared, the lowest one's relaxation strains the crystal by up to 1.1% and shifts atoms by up to 0.12 Å.", "The V ions lie on a symmetry axis and, by a rough count from the net moment, may have their d level partly filled, and no run started from a Jahn–Teller distortion that alternates from ion to ion. So r²SCAN+rVV10 could have missed a gap that needs such a distortion, or an order of the orbitals or charges.", "The ground state's bands, in r²SCAN+rVV10, touch or overlap only slightly, and that functional can close a real gap."]}, "run_times": {"this_property": ["r²SCAN+rVV10 relaxation in a fixed cell, 5 runs (36 atoms, 128 k-points, spin-polarised): from 74 s (1 step) to 2.5 min (5 steps) on 16 vCPUs (AMD EPYC), summing to 9.7 min."]}}